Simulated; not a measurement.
{"reaction": "GeCl3(acac) → GeCl2(acac) + Cl", "what": "Loss of Cl from (acetylacetonato)trichlorogermane as a radical, in the gas", "ligands": {"acac": "acetylacetonato"}, "about": "Each species is calculated as one uncharged molecule in vacuum, in its lowest form found, whatever its form in a real solid, liquid or vapour. Molecules are chosen to fill series, and some have never been made.", "series": ["Loss of Cl from MCl3(acac) as a radical, in the gas", "Loss of Cl from GeCl3Z as a radical, in the gas"], "method": {"program": "The DFT code, in Gaussian basis sets, with all electrons and scalar relativity (X2C).", "structures": "Shapes, conformers and spins were searched with the learned potential OrbMol-v2. The lowest few of each spin were then relaxed in PBE0-D3(BJ), which also gave the harmonic vibrations. That used x2c-TZVPPall on C and H, and the energies' basis on other atoms.", "energies": "Single points on those structures, each with a search for lower electronic states, in x2c-TZVPPall (quadruple zeta from K on) with added diffuse functions, and with no counterpoise correction. Open shells are unrestricted, and so is a singlet where that lowers it. Each species has the spin that is lowest in ωB97M-V, which is the main method. ωB97M(2) is a double hybrid.", "CCSD(T)": "On restricted Hartree–Fock orbitals, in x2c-TZVPPall, plus MP2's change on going to x2c-QZVPPall with added diffuse functions. Hf to Hg instead have cc-pwCVTZ-PP and cc-pwCVQZ-PP, with core potentials. The valence is correlated, with any shells just under it, and the rest is frozen. It isn't extrapolated to a complete basis.", "thermal_terms": "An ideal gas at 1 bar, of rigid rotors with PBE0-D3(BJ)'s unscaled harmonic vibrations. The entropy of modes under about 100 cm⁻¹ is damped by Grimme's formula. Only one conformer counts, so entropies and free energies of floppy molecules are rough. All the methods share these terms, and the spin–orbit shift.", "charges_and_bond_orders": "Intrinsic charges and spin populations come from the DFT code's own form of intrinsic atomic orbitals, and bond orders are Wiberg–Mayer indices in similar orbitals.", "spin_orbit_coupling": "Only degenerate radicals' first-order lowering is counted, from their PBE0 orbitals, or for a free atom from the DFT code's built-in PBE atom."}, "check_against_measurements": "On 36 measured main-group bond enthalpies (nearly all to H, halogens or alkyls, and none of them to Ga or In), ωB97M-V is off by a mean of 10 kJ/mol (3.1%), and passes the marks that were set beforehand. Its changes between like molecules are 18% off, and 40 of the 40 clear ones have the right sign. The other methods' mean errors are PBE0-D3(BJ) 4.7% on 39, r²SCAN-D4 5.4% on 39, ωB97M(2) 3.3%, CCSD(T) 3.3% on 38. Cases that the two ωB97M functionals were probably fitted to don't count for those.", "check_of_the_search": "Of 139 random reactions that were searched again, with 2.5 times the effort and other random starts, 0 of 263 species and 2 of 32 saddles came out over 4 kJ/mol lower. The largest fall in a barrier was 41 kJ/mol (13%). The reaction enthalpies moved by a mean of 0.1 kJ/mol (0.04%). That leaves out 1 whose repeat hadn't ended.", "products_less_reactants": {"enthalpy_at_298_K_kJ_per_mol": {"ωB97M-V": 335.4, "PBE0-D3(BJ)": 329.3, "r²SCAN-D4": 327.3, "ωB97M(2)": 344.3, "CCSD(T)": 339.2}, "agreement": "The 5 values agree on its sign. They span 17 kJ/mol, or 5% of ωB97M-V's.", "its_parts_kJ_per_mol": {"ωB97M-V electronic energy": 342.0, "spin–orbit shift": -3.7, "PBE0-D3(BJ) zero-point energy": -6.0, "heating to 298 K": 3.1}, "PBE0-D3(BJ)_entropy_at_298_K_J_per_mol_K": 141, "ωB97M-V_Gibbs_energy_at_1_bar_kJ_per_mol": {"298 K": 293, "500 K": 265, "700 K": 237}, "D3(BJ)_dispersion's_part_of_PBE0's_value_kJ_per_mol": 9.5}, "the_broken_bond_in_PBE0-D3(BJ)": {"ligand": "Cl", "distances_Å": {"Ge–Cl": 2.186}, "bond_order": 0.78, "relaxed_force_constant_N_per_m": 198, "ligand's_intrinsic_charge_e": -0.35, "ligand's_Bader_charge_e": -0.56, "electronic_energy_to_part_the_unrelaxed_fragments_kJ_per_mol": 364, "their_relaxation_afterwards_kJ_per_mol": {"the rest": -30, "the ligand": 0}}, "ceilings_on_the_rate": {"method": "A rough ceiling, as no path was searched: the equilibrium constant, times the rate at which the two products would rejoin if every collision of hard spheres 5 Å across did so, and at most kT/h. A barrier to rejoining, a change of spin or the need to line up makes the real rate lower, perhaps by powers of ten. It's the forward rate alone, in the high-pressure limit, so a small molecule at a reactor's pressure can be far slower, and a surface far faster. The rates aren't checked against measurements, and an error of 10 kJ/mol changes one 8-fold at 300 °C. The methods share their entropies, whose error can be tenfold too, and isn't in the spread.", "200 °C": {"log10_of_the_rate_per_s": {"ωB97M-V": -19.8, "PBE0-D3(BJ)": -19.1, "r²SCAN-D4": -18.9, "ωB97M(2)": -20.8, "CCSD(T)": -20.2}, "spread_across_methods_in_powers_of_ten": 1.9, "in_ωB97M-V": {"set_by": "the products' parting", "ΔH_kJ_per_mol": 336, "log10_of_the_prefactor_of_exp(−ΔH/RT)_per_s": 17.2}}, "300 °C": {"log10_of_the_rate_per_s": {"ωB97M-V": -13.4, "PBE0-D3(BJ)": -12.9, "r²SCAN-D4": -12.7, "ωB97M(2)": -14.2, "CCSD(T)": -13.8}, "spread_across_methods_in_powers_of_ten": 1.5, "in_ωB97M-V": {"set_by": "the products' parting", "ΔH_kJ_per_mol": 335, "log10_of_the_prefactor_of_exp(−ΔH/RT)_per_s": 17.2}}, "400 °C": {"log10_of_the_rate_per_s": {"ωB97M-V": -8.9, "PBE0-D3(BJ)": -8.4, "r²SCAN-D4": -8.3, "ωB97M(2)": -9.6, "CCSD(T)": -9.2}, "spread_across_methods_in_powers_of_ten": 1.3, "in_ωB97M-V": {"set_by": "the products' parting", "ΔH_kJ_per_mol": 335, "log10_of_the_prefactor_of_exp(−ΔH/RT)_per_s": 17.1}}}, "species": [{"species": "GeCl3(acac)", "name": "(acetylacetonato)trichlorogermane", "formula": "C5H7Cl3GeO2", "spin": "singlet", "starts_relaxed": {"by the learned potential": 24, "by DFT, until clearly higher": 1}, "in_PBE0-D3(BJ)": {"bonds_to_the_centre": [{"ligand": "Cl", "count": 1, "distances_Å": {"Ge–Cl": 2.186}, "bond_order": 0.78, "relaxed_force_constant_N_per_m": 198, "ligand's_intrinsic_charge_e": -0.35}, {"ligand": "Cl", "count": 1, "distances_Å": {"Ge–Cl": 2.151}, "bond_order": 0.84, "relaxed_force_constant_N_per_m": 221, "ligand's_intrinsic_charge_e": -0.31}, {"ligand": "Cl", "count": 1, "distances_Å": {"Ge–Cl": 2.139}, "bond_order": 0.86, "relaxed_force_constant_N_per_m": 231, "ligand's_intrinsic_charge_e": -0.29}, {"ligand": "acac", "count": 1, "binds": "by 2 of its 2 possible donor atoms", "distances_Å": {"Ge–O": [1.85, 2.009]}, "sum_of_those_bonds'_orders": 0.97, "ligand's_intrinsic_charge_e": -0.26}], "angles_degrees": {"Cl–Ge–Cl": [97, 122], "Cl–Ge–O": [85, 86, 89, 116, 121, 175], "O–Ge–O": [87]}, "centre's_charge_e": {"intrinsic": 1.21, "Bader": 2.19}, "dipole_moment_D": 7.26, "highest_filled_level_eV": -7.91, "orbital_gap_eV": 5.46, "zero_point_energy_kJ_per_mol": 309.0, "entropy_at_298_K_J_per_mol_K": 500, "strongest_harmonic_infrared_bands_[cm⁻¹,km/mol]": [[377, 85], [1325, 97], [1422, 113], [1587, 588], [1660, 489]], "atoms_Å": "Ge 0.000 0.000 0.000; Cl -0.222 -2.140 0.390; Cl -2.095 0.476 -0.119; Cl 1.163 0.455 1.737; C 1.189 -0.556 -3.896; C 0.826 0.257 -2.707; O 0.821 -0.425 -1.602; C 0.558 1.602 -2.797; C 0.370 2.396 -1.655; C 0.230 3.874 -1.770; O 0.319 1.923 -0.488; H 1.214 0.041 -4.805; H 0.469 -1.370 -4.005; H 2.166 -1.015 -3.730; H 0.586 2.073 -3.768; H -0.818 4.130 -1.591; H 0.523 4.243 -2.751; H 0.818 4.358 -0.990"}}, {"species": "GeCl2(acac)", "name": "(acetylacetonato)dichlorogermanium", "formula": "C5H7Cl2GeO2", "spin": "doublet", "⟨S²⟩_in_ωB97M-V": 0.756, "starts_relaxed": {"by the learned potential": 24, "by DFT, until clearly higher": 2}, "in_PBE0-D3(BJ)": {"bonds_to_the_centre": [{"ligand": "Cl", "count": 2, "distances_Å": {"Ge–Cl": 2.283}, "bond_order": 0.78, "relaxed_force_constant_N_per_m": 116, "ligand's_intrinsic_charge_e": -0.37}, {"ligand": "acac", "count": 1, "binds": "by 2 of its 2 possible donor atoms", "distances_Å": {"Ge–O": [1.892, 1.892]}, "sum_of_those_bonds'_orders": 1.12, "ligand's_intrinsic_charge_e": -0.22}], "angles_degrees": {"Cl–Ge–Cl": [166], "Cl–Ge–O": [95], "O–Ge–O": [95]}, "centre's_charge_e": {"intrinsic": 0.96, "Bader": 1.68}, "centre's_intrinsic_spin_population": 0.47, "dipole_moment_D": 6.12, "highest_filled_level_eV": -6.0, "orbital_gap_eV": 2.74, "zero_point_energy_kJ_per_mol": 303.0, "entropy_at_298_K_J_per_mol_K": 476, "strongest_harmonic_infrared_bands_[cm⁻¹,km/mol]": [[323, 177], [1386, 106], [1415, 156], [1595, 512], [1631, 534]], "atoms_Å": "Ge 0.000 0.000 0.000; Cl -0.019 -2.278 0.147; Cl 0.094 2.172 -0.702; C 2.056 0.676 3.555; C 0.898 0.515 2.635; O 1.219 0.244 1.427; C -0.405 0.657 3.101; C -1.544 0.516 2.316; C -2.899 0.676 2.909; O -1.544 0.245 1.065; H 2.645 -0.243 3.546; H 2.700 1.473 3.178; H 1.745 0.904 4.572; H -0.541 0.888 4.146; H -2.860 0.903 3.972; H -3.467 -0.243 2.749; H -3.424 1.474 2.380"}}, {"species": "Cl", "name": "chlorine atom", "formula": "Cl", "smiles": "[Cl]", "spin": "doublet", "⟨S²⟩_in_ωB97M-V": 0.752}], "run_times": ["search over shapes, conformers and spins, with the learned potential OrbMol-v2, 2 runs (17 to 18 atoms): 110 to 150 s each on 4 vCPUs (AMD EPYC).", "PBE0-D3(BJ) relaxations and vibrations, in the DFT code, 2 runs (17 to 18 atoms): 298 to 539 s each on 8 vCPUs (AMD EPYC).", "single points in four functionals, with PBE0's charges and bond orders, in the DFT code, 2 runs (17 to 18 atoms): 97 to 139 s each on 8 vCPUs (AMD EPYC).", "PBE0-D3(BJ) relaxations and vibrations, in the DFT code (1 atoms): 5 s on 4 vCPUs (Intel Xeon).", "single points in four functionals, with PBE0's charges and bond orders, in the DFT code (1 atoms): 7 s on 4 vCPUs (Intel Xeon).", "CCSD(T) in a triple-zeta basis, and MP2 in a quadruple-zeta one, in the DFT code (18 atoms): 27 s on one H100.", "CCSD(T) in a triple-zeta basis, and MP2 in a quadruple-zeta one, in the DFT code (17 atoms): 52 s on one H200.", "CCSD(T) in a triple-zeta basis, and MP2 in a quadruple-zeta one, in the DFT code (1 atoms): 4 s on 4 vCPUs (AMD EPYC).", "PBE0-D3(BJ) single points of the two unrelaxed fragments, in the DFT code (17 atoms): 20 s on 8 vCPUs (Intel Xeon)."]}